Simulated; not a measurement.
{"material": "amorphous SiO₂/largely crystalline HfO₂ with an oxide layer of 75% Dy and 25% B", "family": "dipole layers between amorphous silica and largely crystalline hafnia", "design": {"dopant": "Dy", "codopant": "B", "share": 25}, "added_cations_1e14_per_cm2": {"B": 1.81, "Dy": 5.44}, "method": "Learned potentials made this structure. NEP89 quenched the two films, and PET-MAD relaxed them, and then, with every mass set to 25 u, melted the middle of the stack at 5000 K, held it at 3200 K for 4.5 ps, cooled it to 1400 K in 9 ps and then to 100 K, and relaxed it. r²SCAN in our DFT code at 500 eV (PAW, Γ point, dipole correction) then relaxed it for up to 12 steps, towards 0.12 eV/Å. Atoms tagged 0 stayed where the potentials put them, and those tagged 2 moved as one body. The undoped stacks' and crystalline oxides' values were calculated beforehand in our DFT code, with the same PAW files. A threshold shift is the vacuum step of a blank, which is the same stack with a layer of HfO₂, less this stack's. The learned potential is poor for open 4f shells, so it melted Y in place of Dy, and only the DFT relaxation tells the two apart. There Dy is trivalent, with its 4f electrons held in the core, so their levels are left out of the gap.", "check_against_measurements": "This method missed its check: for six elements, differences between mean shifts were 0.32 V off, where 0.25 was allowed and predicting no change gives 0.44. That supports a large change's direction, and not its size. The other quantities are unchecked. No measured shift was compared for B. Measured with Dy alone, in other stacks: about −0.25 V from a 1 nm cap, of which an unknown share reached the interface (Van Elshocht et al., Journal of Vacuum Science and Technology B 27, 209, 2009).", "limits": "There is no silicon channel, gate metal or fixed charge, and the layer was put at the interface by hand. The potentials have no explicit long-range electrostatics. PET-MAD's energies favour large dipoles more than r²SCAN's do, so it probably exaggerates differences between layers. The slab's free faces can set its gap. The melt's height is fixed by an assumed volume for each oxide, which the added thickness mostly repeats.", "note": "This is one small glass. Its step scatters from glass to glass by 0.6 to 1.2 V, depending on the layer, so only the mean of many is a prediction. A state's shares are as our DFT code divides it among the atoms, and another division would give other shares.", "caution": "Some of these results are doubtful; see the notes after them.", "zero_of_the_shifts": "The blank only adds HfO₂ to HfO₂, which should shift nothing, yet its vacuum step lies 0.26 ± 0.05 V from that of the stack with no layer, for an unknown cause. So the zero of these shifts is unsure by about that much, and those from the blank were mostly more negative than the measured ones. This layer's mean shift is negative from the blank and positive from the stack with no layer, so the calculation doesn't show which way it moves a threshold.", "threshold_shift_of_all_cells_V": {"mean": -0.259, "standard_error": 0.069, "cells": 128, "mean_from_the_stack_with_no_layer": 0.006}, "r2SCAN": {"vacuum_step_hafnia_less_silica_eV": -1.011, "slab_gap_eV": 4.297, "highest_filled_state_shares": {"Si": 0.0, "O": 0.96, "Hf": 0.04, "Dy": 0.0, "B": 0.0}, "lowest_empty_state_shares": {"Si": 0.0, "O": 0.47, "Hf": 0.5, "Dy": 0.02, "B": 0.01}, "threshold_shift_V": -0.616, "largest_force_left_eV_per_angstrom": 0.081, "dopants": {"B": {"effective_coordination_number": 2.99, "oxygen_bond_angstrom": 1.381, "share_of_its_oxygens_on_Si": 0.33, "share_of_its_oxygens_on_Hf": 0.67}, "Dy": {"effective_coordination_number": 5.26, "oxygen_bond_angstrom": 2.266, "share_of_its_oxygens_on_Si": 0.35, "share_of_its_oxygens_on_Hf": 0.61}}, "Si_O_Si_bridges": 43, "oxygens_on_one_Si": 10, "O_O_bonds": 0}, "structure_from_the_learned_potentials": {"cell_angstrom": [10.5, 10.5, 29.0], "elements": "Si Si O O Si O O Si O Si Si Si O O O O Si Si O O O O Si O O O O O Si O Si O O O O O Si O Si O Si O O O O O O O O O Si O Si Si Si Si O Si O O O O O Si Si O O O O O O Si O O O O O O Hf O O O O O Hf O O Hf O Hf O O Hf O O O Hf Hf O Hf Hf O O Hf O O O O Hf Hf O Hf Hf Hf O O O O Hf O O O O O O O Hf O Hf Hf O O Hf O O O O Hf Hf Hf O Hf O O Dy Dy Dy O Dy O O O Dy Dy O O O O O O O O B B", "tags": "10011110111001011101001010100101101010011100011111101000111000010011101011221221211222222111112112122221121222212121111222111111212221212121112211111111111111111111", "positions_angstrom": [[5.328, 6.946, 17.018], [10.06, 7.42, 6.214], [2.42, 7.739, 7.352], [3.608, 8.132, 9.702], [1.295, 7.049, 12.566], [0.881, 3.309, 9.577], [6.571, 4.597, 10.365], [6.4, 3.985, 6.76], [5.62, 10.186, 10.4], [3.766, 2.772, 12.52], [8.664, 2.235, 11.294], [7.18, 6.887, 5.908], [9.618, 8.591, 7.266], [4.013, 2.496, 14.079], [2.889, 2.609, 8.277], [0.381, 9.715, 9.898], [1.213, 2.424, 10.923], [7.896, 4.482, 9.478], [6.654, 5.325, 5.818], [8.057, 5.939, 12.185], [2.307, 5.9, 5.557], [6.117, 7.909, 5.177], [5.15, 4.951, 10.967], [0.992, 3.598, 6.751], [4.084, 4.44, 9.875], [8.722, 7.001, 5.348], [0.098, 6.026, 11.979], [6.251, 1.048, 8.324], [8.091, 9.01, 7.631], [4.763, 4.05, 12.252], [3.432, 8.661, 8.203], [1.967, 1.056, 10.448], [3.183, 9.9, 14.696], [0.709, 1.144, 8.198], [8.703, 3.22, 10.02], [4.889, 4.062, 7.33], [9.149, 6.416, 11.139], [2.571, 5.163, 8.031], [4.986, 8.916, 5.802], [2.675, 6.789, 11.76], [1.515, 0.153, 9.18], [9.254, 9.906, 12.395], [0.806, 8.001, 5.31], [0.138, 6.085, 6.975], [6.625, 2.439, 6.179], [4.175, 1.438, 11.659], [7.829, 1.0, 10.666], [9.277, 7.959, 10.763], [10.28, 2.053, 11.629], [8.905, 5.73, 9.684], [3.915, 7.648, 11.199], [2.778, 10.134, 8.195], [10.205, 9.155, 11.278], [1.266, 2.675, 8.086], [3.678, 4.028, 8.397], [6.469, 0.862, 6.7], [5.116, 6.56, 11.251], [4.971, 0.044, 11.821], [6.253, 8.048, 16.226], [7.447, 4.266, 7.96], [7.717, 10.283, 6.644], [4.834, 8.659, 7.408], [3.55, 8.438, 5.116], [6.892, 0.251, 9.604], [1.484, 5.181, 6.805], [7.299, 7.582, 7.394], [2.212, 3.095, 12.038], [7.797, 9.513, 9.11], [7.977, 2.774, 12.637], [5.354, 0.035, 5.775], [4.268, 8.996, 12.126], [2.321, 7.546, 5.738], [5.808, 2.146, 19.266], [1.226, 1.136, 16.32], [3.695, 4.337, 23.833], [6.14, 7.831, 23.881], [5.537, 0.28, 15.764], [6.46, 6.079, 22.069], [7.577, 0.831, 22.349], [1.495, 7.022, 14.128], [3.739, 6.076, 21.873], [8.199, 5.529, 17.922], [8.153, 0.711, 15.924], [8.994, 9.579, 21.872], [7.577, 4.33, 22.355], [8.948, 7.831, 23.83], [3.694, 0.832, 23.824], [2.328, 7.828, 22.351], [6.135, 0.826, 23.874], [1.184, 4.204, 18.636], [2.561, 2.825, 18.119], [9.083, 6.333, 15.012], [8.672, 9.559, 19.596], [3.777, 7.12, 16.301], [8.942, 0.833, 23.825], [4.948, 4.461, 19.295], [8.106, 9.213, 16.138], [10.242, 6.079, 23.458], [8.061, 7.746, 20.166], [2.328, 4.33, 22.355], [4.993, 9.577, 23.452], [6.459, 2.581, 22.067], [1.214, 9.58, 22.071], [9.756, 6.175, 16.756], [5.867, 2.708, 16.595], [6.139, 4.326, 23.884], [9.504, 8.262, 17.318], [8.987, 2.584, 21.873], [4.991, 6.078, 23.46], [2.325, 0.831, 22.353], [3.738, 2.587, 21.874], [8.902, 5.879, 19.802], [7.58, 7.829, 22.354], [3.906, 2.556, 19.673], [1.209, 6.078, 22.064], [8.084, 0.827, 20.257], [2.725, 5.708, 17.967], [2.407, 7.636, 20.086], [8.97, 2.62, 19.781], [8.946, 4.337, 23.83], [3.741, 9.577, 21.868], [1.208, 2.58, 22.063], [2.513, 1.071, 20.198], [7.39, 9.891, 18.067], [2.566, 4.378, 20.228], [0.114, 2.131, 18.656], [1.73, 0.794, 18.345], [2.057, 9.429, 17.522], [10.241, 9.578, 23.46], [1.108, 8.168, 18.677], [0.89, 7.827, 23.88], [0.884, 0.831, 23.882], [4.99, 2.579, 23.459], [8.426, 3.362, 15.142], [0.889, 4.327, 23.881], [7.651, 4.273, 20.163], [3.698, 7.83, 23.823], [6.052, 0.964, 17.653], [10.239, 2.58, 23.457], [3.838, 6.085, 19.737], [5.067, 7.191, 18.607], [6.511, 4.069, 18.014], [6.464, 9.578, 22.061], [8.988, 6.081, 21.872], [5.194, 9.111, 14.445], [9.037, 4.723, 13.601], [1.396, 8.931, 15.273], [0.129, 6.364, 18.858], [9.694, 2.259, 16.462], [0.216, 4.371, 16.859], [10.206, 4.24, 20.023], [4.008, 0.854, 17.958], [3.43, 1.288, 15.739], [6.781, 1.972, 14.543], [8.06, 2.623, 18.006], [5.882, 0.255, 13.114], [5.802, 5.448, 16.749], [7.639, 9.068, 14.085], [9.802, 9.419, 14.71], [1.388, 7.104, 16.706], [0.139, 9.836, 19.276], [0.926, 8.599, 12.181], [2.661, 6.589, 16.906], [8.896, 9.446, 13.66]]}, "structure_after_r2SCAN": {"cell_angstrom": [10.5, 10.5, 29.0], "elements": "Si Si O O Si O O Si O Si Si Si O O O O Si Si O O O O Si O O O O O Si O Si O O O O O Si O Si O Si O O O O O O O O O Si O Si Si Si Si O Si O O O O O Si Si O O O O O O Si O O O O O O Hf O O O O O Hf O O Hf O Hf O O Hf O O O Hf Hf O Hf Hf O O Hf O O O O Hf Hf O Hf Hf Hf O O O O Hf O O O O O O O Hf O Hf Hf O O Hf O O O O Hf Hf Hf O Hf O O Dy Dy Dy O Dy O O O Dy Dy O O O O O O O O B B", "tags": "10011110111001011101001010100101101010011100011111101000111000010011101011221221211222222111112112122221121222212121111222111111212221212121112211111111111111111111", "positions_angstrom": [[6.068, 6.386, 16.859], [10.06, 7.42, 6.214], [2.42, 7.739, 7.352], [3.665, 8.072, 9.686], [1.469, 6.878, 12.467], [0.895, 3.31, 9.576], [6.588, 4.365, 10.428], [6.4, 3.985, 6.76], [5.584, 10.276, 10.415], [3.701, 2.64, 12.671], [8.661, 2.19, 11.228], [7.18, 6.887, 5.908], [9.618, 8.591, 7.266], [3.709, 2.412, 14.244], [2.889, 2.609, 8.277], [0.411, 9.6, 9.792], [1.224, 2.428, 10.92], [7.886, 4.424, 9.492], [6.654, 5.325, 5.818], [8.283, 5.657, 12.32], [2.307, 5.9, 5.557], [6.117, 7.909, 5.177], [5.168, 4.77, 11.017], [0.992, 3.598, 6.751], [4.094, 4.369, 9.886], [8.722, 7.001, 5.348], [0.268, 5.876, 11.865], [6.251, 1.048, 8.324], [8.091, 9.01, 7.631], [4.745, 3.859, 12.289], [3.432, 8.661, 8.203], [1.896, 1.015, 10.462], [3.788, 9.471, 14.738], [0.709, 1.144, 8.198], [8.722, 3.132, 9.924], [4.889, 4.062, 7.33], [9.232, 6.289, 11.224], [2.571, 5.163, 8.031], [4.986, 8.916, 5.802], [2.862, 6.561, 11.708], [1.508, 0.131, 9.157], [9.713, 9.943, 12.41], [0.806, 8.001, 5.31], [0.138, 6.085, 6.975], [6.625, 2.439, 6.179], [4.073, 1.207, 11.948], [7.932, 0.889, 10.625], [9.295, 7.878, 10.964], [10.275, 2.212, 11.673], [8.857, 5.694, 9.748], [4.046, 7.498, 11.146], [2.778, 10.134, 8.195], [10.389, 9.026, 11.224], [1.266, 2.675, 8.086], [3.678, 4.028, 8.397], [6.469, 0.862, 6.7], [5.252, 6.403, 11.201], [5.014, -0.1, 11.912], [6.934, 7.538, 16.061], [7.447, 4.266, 7.96], [7.717, 10.283, 6.644], [4.834, 8.659, 7.408], [3.55, 8.438, 5.116], [6.881, 0.227, 9.603], [1.484, 5.181, 6.805], [7.299, 7.582, 7.394], [2.217, 3.054, 12.042], [7.735, 9.448, 9.113], [7.946, 2.642, 12.585], [5.354, 0.035, 5.775], [4.447, 8.8, 12.103], [2.321, 7.546, 5.738], [6.689, 1.635, 19.126], [1.943, 0.436, 16.317], [4.555, 3.742, 23.764], [7.0, 7.237, 23.812], [6.173, -0.198, 15.712], [7.32, 5.485, 21.999], [8.437, 0.237, 22.279], [1.646, 6.884, 14.032], [4.599, 5.482, 21.803], [8.982, 5.037, 17.847], [8.76, 0.208, 16.147], [9.854, 8.984, 21.802], [8.437, 3.736, 22.285], [9.808, 7.237, 23.76], [4.554, 0.238, 23.754], [3.188, 7.234, 22.281], [6.995, 0.232, 23.804], [1.986, 3.642, 18.551], [3.323, 2.234, 18.003], [9.602, 5.612, 15.002], [9.453, 8.97, 19.557], [4.522, 6.52, 16.161], [9.801, 0.239, 23.756], [5.741, 3.89, 19.137], [8.751, 8.685, 16.108], [11.102, 5.484, 23.388], [8.859, 7.16, 20.115], [3.188, 3.736, 22.286], [5.853, 8.982, 23.383], [7.319, 1.987, 21.997], [2.074, 8.985, 22.001], [10.535, 5.653, 16.627], [6.729, 2.19, 16.445], [6.999, 3.732, 23.815], [10.271, 7.741, 17.044], [9.847, 1.99, 21.803], [5.85, 5.483, 23.391], [3.185, 0.237, 22.284], [4.598, 1.993, 21.805], [9.699, 5.308, 19.727], [8.44, 7.234, 22.285], [4.748, 1.969, 19.545], [2.069, 5.484, 21.994], [8.897, 0.254, 20.168], [3.466, 5.202, 17.904], [3.255, 7.039, 20.066], [9.768, 2.059, 19.696], [9.806, 3.742, 23.761], [4.601, 8.982, 21.799], [2.068, 1.985, 21.994], [3.344, 0.498, 20.143], [8.102, 9.232, 18.055], [3.398, 3.791, 20.13], [0.915, 1.518, 18.628], [2.518, 0.19, 18.347], [2.927, 8.839, 17.554], [11.1, 8.984, 23.39], [1.983, 7.548, 18.662], [1.75, 7.232, 23.811], [1.744, 0.237, 23.813], [5.85, 1.985, 23.39], [9.402, 2.531, 14.782], [1.748, 3.733, 23.811], [8.464, 3.708, 20.104], [4.557, 7.236, 23.753], [6.88, 0.417, 17.547], [11.099, 1.985, 23.388], [4.662, 5.496, 19.655], [5.815, 6.616, 18.456], [7.34, 3.555, 17.883], [7.324, 8.983, 21.991], [9.847, 5.487, 21.803], [5.755, 8.71, 14.353], [9.498, 4.222, 13.411], [1.954, 8.626, 15.388], [0.882, 5.852, 18.77], [10.522, 1.696, 16.364], [0.96, 3.817, 16.813], [11.012, 3.681, 19.924], [4.82, 0.38, 17.947], [4.106, 0.905, 15.719], [7.588, 1.316, 14.487], [8.957, 2.233, 17.887], [6.083, 0.042, 13.094], [6.615, 4.913, 16.596], [8.15, 9.06, 14.054], [10.365, 9.173, 14.638], [2.15, 6.582, 16.588], [0.92, 9.17, 19.215], [1.181, 8.394, 11.936], [3.404, 6.052, 16.8], [9.437, 9.365, 13.648]]}, "notes_on_the_results": {"known_limit": "Where our DFT code holds a lanthanide's 4f shell in the core, it uses pslibrary's PAW files with an added f projector. That projector was set by agreement with VASP, so a repeat in VASP isn't wholly independent. "}, "run_times": ["melt and quench of 2 cells with the learned potential PET-MAD, 64 runs (164 atoms): 3,274 to 5,510 s each on 4 vCPUs (AMD EPYC).", "r²SCAN relaxation in our DFT code, 128 runs (164 atoms): 138 to 979 s each on 16 vCPUs (AMD EPYC, Intel Xeon).", "HSE06 single point in our DFT code, 4 runs (164 atoms): 504 to 807 s each on 16 vCPUs (AMD EPYC)."]}